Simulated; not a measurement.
{"formula": "Ba2Nb2O7", "space_group": "C2/m", "property": "lattice thermal conductivity", "of": {"temperature_K": 300}, "method": {"name": "the phonons' Boltzmann equation with three-phonon, four-phonon and isotope scattering, and wave-like tunnelling between branches, on forces from r²SCAN", "program": "The DFT code, phono3py 4.13 and FourPhonon 1.3, with our own scripts for the force constants", "known_error": "In our test of r²SCAN near 300 K on 7 crystals with such strongly damped phonons, it was typically a factor of 1.4 from the measured value, and mostly too low."}, "notes": ["The crystal is taken as perfectly ordered, and any mixing of its elements on one kind of site, as in a solid solution, would usually lower the conductivity, and greatly if their masses differ widely.", "The conductivity is a mean over directions, for the perfect lattice as it is at 0 K, whether or not that survives to this temperature.", "The force constants were fitted to the forces in 128 randomly displaced supercells, with Born charges found by perturbation theory with r²SCAN.", "The strongest bonds set the cubic forces' share, which says little of a loosely held atom.", "The carriers' medians are weighted by the heat that each mode carries, and that of the free path needn't be the product of the other two. These medians follow whichever modes still carry the heat, so more scattering can raise them.", "Branches are counted from the lowest at each wavevector.", "The phonons' mesh has 770 wavevectors, and a listed mode's share of the heat is that of all its equivalent wavevectors together. The modes nearest Γ also stand for the longer waves that the mesh misses, so their shares, and those of the lowest frequencies, depend on the mesh. The four-phonon rates are sampled at random, so the lifetime and share of a mode that is scattered mostly that way can be far off.", "Tunnelling between branches is in the conductivity, and is left out of the shares of the heat and of the medians.", "The grains' walls are taken to scatter every phonon. The values by axis within one grain have the bulk crystal's tunnelling.", "Wavevectors q are in the reciprocal axes of the conventional cell. After ≡ comes the shortest equivalent one.", "The remaining notes are on the crystal's structure and ground state.", "In a wide-gap oxide of Ti, V, Nb, Ta, Mo or W, the gap in r²SCAN is typically 0 to 15% below the measured edge of absorption, by our tests."], "caution": "Some of these results are doubtful; see the notes after them.", "values": {"conductivity_W_per_m_K": 2.0, "conductivity_by_axis_W_per_m_K": {"a": 2.6, "b": 1.5, "c": 1.8}, "principal_conductivities_W_per_m_K": [1.5, 1.8, 2.6], "isotopically_pure_conductivity_W_per_m_K": 2.0, "conductivity_in_100_nm_grains_W_per_m_K": 1.7, "conductivity_by_axis_within_one_100_nm_grain_W_per_m_K": {"a": 2.2, "b": 1.3, "c": 1.5}, "frequency_below_which_heat_is_carried_in_100_nm_grains_cm-1": {"50%": 45, "90%": 259}, "percent_of_heat_by_the_lowest_three_branches_in_100_nm_grains": 63, "lattice_thermal_diffusivity_mm2_per_s": 1.2, "isochoric_heat_capacity_MJ_per_m3_K": 1.62, "heat_carriers": {"median_free_path_nm": 11, "median_speed_km_per_s": 2.3, "median_lifetime_ps": 4.5, "percent_of_heat_capacity_that_carries_half_the_heat": 1.9}, "frequency_below_which_heat_is_carried_cm-1": {"50%": 38, "90%": 183}, "percent_of_heat_by_frequency_cm-1": {"0 to 50": 62, "50 to 100": 19, "100 to 150": 7, "150 to 200": 2, "200 to 250": 0, "250 to 300": 3, "300 to 350": 2, "over 350": 4}, "percent_of_heat_by_branch": {"1": 27, "2": 31, "3": 12, "4": 3, "5": 3, "6": 3, "7 to 33": 21}, "modes_that_carry_the_most_heat": [{"branch": 2, "at": "q = (0, 1/5, 1/11)", "equivalent_wavevectors": 4, "frequency_cm-1": 18, "speed_km_per_s": 3.8, "lifetime_ps": 22, "percent_of_heat": 2.8}, {"branch": 2, "at": "q = (0, 0, 1/11)", "equivalent_wavevectors": 2, "frequency_cm-1": 14, "speed_km_per_s": 3.4, "lifetime_ps": 46, "percent_of_heat": 2.5}, {"branch": 2, "at": "q = (0, 1/5, 0)", "equivalent_wavevectors": 2, "frequency_cm-1": 19, "speed_km_per_s": 2.9, "lifetime_ps": 40, "percent_of_heat": 2.0}, {"branch": 1, "at": "q = (0, 1/5, 1/11)", "equivalent_wavevectors": 4, "frequency_cm-1": 11, "speed_km_per_s": 2.1, "lifetime_ps": 51, "percent_of_heat": 2.0}, {"branch": 1, "at": "q = (0, 0, 1/11)", "equivalent_wavevectors": 2, "frequency_cm-1": 14, "speed_km_per_s": 2.6, "lifetime_ps": 53, "percent_of_heat": 1.8}, {"branch": 3, "at": "q = (0, 0, 1/11)", "equivalent_wavevectors": 2, "frequency_cm-1": 22, "speed_km_per_s": 4.0, "lifetime_ps": 21, "percent_of_heat": 1.6}, {"branch": 2, "at": "q = (1/7, 1/5, 0)", "equivalent_wavevectors": 4, "frequency_cm-1": 22, "speed_km_per_s": 3.5, "lifetime_ps": 13, "percent_of_heat": 1.5}, {"branch": 2, "at": "q = (1/7, 0, 0)", "equivalent_wavevectors": 2, "frequency_cm-1": 17, "speed_km_per_s": 2.7, "lifetime_ps": 33, "percent_of_heat": 1.2}], "heat_capacity_weighted_anharmonic_linewidth_percent_of_frequency": 5.1, "cubic_forces_at_classical_thermal_displacements_percent_of_harmonic": 16, "four_phonon_percent_of_heat_carrying_phonons_scattering": 26, "tunnelling_percent_of_conductivity": 15}, "structure": {"cell": {"a": 8, "b": 10.5, "c": 5.454, "beta": 101.44}, "sites": [["Ba", "4g", 0, 0.3024, 0], ["Nb", "4i", 0.2239, 0, 0.4161], ["O", "2c", 0, 0, 0.5], ["O", "4i", 0.3845, 0, 0.7057], ["O", "8j", 0.2411, 0.1432, 0.2315]], "relaxed_in": "r²SCAN", "starting_structure": "a calculated one from the Alexandria database"}, "ground_state": {"method": "r²SCAN", "program": "dft", "energy_above_hull_meV_per_atom": 105, "magnetic_order": "none"}, "notes_on_the_results": {"notes": ["The direction of the lowest principal value lies along b.", "The conductivity would be 37% higher without four-phonon scattering, and unchanged in the relaxation-time approximation.", "Our own correction for the longest sound waves, which phono3py's mesh samples poorly, gives 9% of the conductivity.", "Tunnelling isn't calculated again for the mean values without four-phonon scattering, with one isotope of each element and in grains, but is held at 0.30 W/(m K).", "By the fitted force constants, the lowest optical mode at Γ is 56 cm⁻¹, with 83% of its kinetic energy on Ba; and the lowest mode of the waves that double the cell, at q = (1, 0, 1/2) ≡ (0, 1, 1/2), is 16 cm⁻¹, with 55% of its kinetic energy on Ba, 29% on Nb and 17% on O. Under 40 cm⁻¹ the fit can be off by tens of cm⁻¹, and can hide a weak instability.", "At 300 K its phonons are strongly damped. Heat then also shifts their frequencies, which is left out, and can change the value by a third or more.", "A separate calculation of its harmonic spectrum, by frozen waves, found no imaginary mode at its own wavevectors.", "The remaining notes are on the crystal's structure and ground state.", "Another structure of this formula, one built by analogy with a form of Sr₂Nb₂O₇, in space group Cmc2_1, lies 95 meV per atom below the crystal."]}, "run_times": {"this_property": ["Drawing of randomly displaced supercells: 2 s on 4 vCPUs (Intel Xeon).", "r²SCAN single point, 110 runs: from 10 s (33 atoms, 4 k-points) to 53 s (55 atoms, 4 k-points) on 4 vCPUs (AMD EPYC), summing to 42 min.", "r²SCAN single point, 22 runs: from 7 s to 34 s (both of those: 55 atoms, 6 k-points) on 16 vCPUs (AMD EPYC), summing to 5.0 min.", "r²SCAN DFPT permittivity and Born charges with their ground state (11 atoms, 48 k-points, further k-points of its own for the field's response): 14 s on 16 vCPUs (AMD EPYC).", "phono3py and FourPhonon, phonon Boltzmann transport with three-phonon scattering and randomly sampled four-phonon processes, after a fit of force constants to given forces (11 atoms, 770 three-phonon q-points): 6.6 min on 16 vCPUs (AMD EPYC).", "Together these used 6.0 vCPU-hours."]}}